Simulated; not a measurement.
{"formula": "C12H13N3O4S", "space_group": "P-1", "property": "band gap", "method": {"name": "HSE06, without phonons or spin–orbit coupling, but for the values that name the coupling", "program": "dft", "known_error": ""}, "notes": ["HSE06's band edges were sought on its k-mesh, at points where the ground state's bands lie at or near their edges, and where its own levels pointed to a narrower gap. So a place that symmetry doesn't fix is usually taken from those bands, and is only rough.", "Coordinates of k are in the reciprocal axes of the conventional cell."], "structure": {"cell": {"a": 6.82, "b": 7.114, "c": 14.091, "alpha": 89.14, "beta": 82.6, "gamma": 67.38}, "sites": [["C", "2i", 0.0194, 0.1602, 0.3492], ["C", "2i", 0.0543, 0.6313, 0.1303], ["C", "2i", 0.0777, 0.2572, 0.5324], ["C", "2i", 0.1027, 0.2268, 0.9315], ["C", "2i", 0.1221, 0.7242, 0.4888], ["C", "2i", 0.1541, 0.7748, 0.5788], ["C", "2i", 0.2112, 0.4603, 0.7837], ["C", "2i", 0.2205, 0.1454, 0.3683], ["C", "2i", 0.2492, 0.1894, 0.4605], ["C", "2i", 0.3786, 0.314, 0.8392], ["C", "2i", 0.4151, 0.0734, 0.2954], ["C", "2i", 0.4429, 0.953, 0.8713], ["H", "2i", -0.0024, 0.1175, 0.279], ["H", "2i", 0.0605, 0.7158, 0.1937], ["H", "2i", 0.0576, 0.0992, 0.9515], ["H", "2i", 0.098, 0.2921, 0.6039], ["H", "2i", 0.1044, 0.3064, 0.9971], ["H", "2i", 0.2144, 0.5645, 0.0901], ["H", "2i", 0.205, 0.387, 0.7172], ["H", "2i", 0.2543, 0.5907, 0.7673], ["H", "2i", 0.2458, 0.2238, 0.1873], ["H", "2i", 0.3098, 0.765, 0.5926], ["H", "2i", 0.4069, 0.1708, 0.4754], ["H", "2i", 0.3938, 0.3966, 0.9009], ["H", "2i", 0.4668, 0.7459, 0.2054], ["O", "2i", 0.0041, 0.5352, 0.8396], ["O", "2i", 0.2774, 0.5837, 0.3374], ["O", "2i", 0.4061, 1.0072, 0.6805], ["O", "2i", 0.474, 0.6577, 0.4273], ["N", "2i", 0.3037, 0.6504, 0.4127], ["N", "2i", 0.3158, 0.1498, 0.8768], ["N", "2i", 0.3796, 0.1024, 0.2011], ["S", "2i", 0.4026, 0.7745, 0.9402]], "relaxed_in": "r²SCAN+rVV10", "starting_structure": "a measured one from the Crystallography Open Database"}, "values": {"band_gap_eV": 2.07, "gap_type": "indirect", "valence_top_at": "Γ", "conduction_bottom_at": "zone-boundary point k = (0.5, 0.5, 0)", "least_direct_gap_eV": 2.15, "least_direct_gap_at": "near k = (0.25, 0.46, −0.16)", "band_gap_with_spin_orbit_eV": 2.06}, "ground_state": {"method": "r²SCAN+rVV10", "program": "dft", "energy_above_hull_meV_per_atom": 320, "band_gap_eV": 1.22, "magnetic_order": "none"}, "notes_on_the_results": {"notes": ["The gap with spin–orbit coupling is HSE06's, less the 0.01 eV that the coupling takes from the gap in r²SCAN on this structure.", "The remaining notes are on the crystal's structure and ground state.", "Its volume ends 6% smaller than in the measured structure from which it began. The calculation leaves out thermal and zero-point expansion."]}, "run_times": {"this_property": ["HSE06 single point with band energies (66 atoms, 18 k-points, bands at 7 k-points): 67 s on 32 vCPUs (Intel Xeon).", "r²SCAN single point, 2 runs (66 atoms): 7 s (18 k-points) and 32 s (72 k-points) on 16 vCPUs (Intel Xeon).", "r²SCAN single point with band energies, 3 runs (66 atoms, 18 k-points): from 9 s (bands at 15 k-points) to 40 s (bands at 89 k-points) on 16 vCPUs (Intel Xeon), summing to 64 s.", "r²SCAN+SOC single point with band energies (66 atoms, 18 k-points, with a search for the band edges over many further k-points): 41 s on 16 vCPUs (Intel Xeon).", "Together these used 74 vCPU-minutes.", "Of these, the runs added for a study of the band edges with spin–orbit coupling (methods run: r²SCAN, r²SCAN+SOC) used 38 vCPU-minutes.", "A calculation may also rest on runs that weren't added for it."]}}